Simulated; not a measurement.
{"property": "capture of carriers at a defect's level", "host": "4H-SiC", "formula": "SiC", "space_group": "P6_3mc", "defect": "Ta on a site of Si", "symbol": "Ta_Si", "level": "(0/-1)", "lies_on": "the quasi-cubic site of Si", "series": ["Capture at the levels of Ta_Si in 4H-SiC", "Capture at the (0/-1) level of Ta_Si in 4H-SiC, alone and with a neighbouring defect", "Capture at the (0/-1) level of defects on a site of Si in 4H-SiC", "Capture at the (0/-1) level of Ta on a group-IV site, in several hosts"], "method": "Every value is calculated by DFT, and not measured, in our plane-wave PAW DFT code. Each is under its method's name: the screened hybrid HSE06; DD-r²SCAN, which is r²SCAN with a share of 1/ε∞ = 0.151 of unscreened exact exchange; the middle-range hybrid HISS; or plain r²SCAN, whose gap is too narrow. The cell has 160 sites, on r²SCAN's lattice, with a shifted 2×2×2 k-mesh and smooth cutoffs centred on 390 eV (HSE06, DD-r²SCAN, HISS and r²SCAN). Each charge's start came from a search of many sites, shapes and spins in r²SCAN and HSE06. HSE06 relaxed those starts. To find two states that a downhill path joins, one charge's structure is then given the other charge and relaxed. Each method relaxed both states at those spins, and followed each along the line through the minima, with closed shells kept unpolarised. Lower electronic states were searched for at both minima's structures, and not at the other points. The points take a looser SCF tolerance than the default, which moved a test's energy by under 0.2 meV. Where the carrier leaves its orbital on the defect, the difference of the two curves is extended as a straight line. Levels have Kumagai and Oba's correction (Phys. Rev. B 89, 195205), and count from that method's own band edges. The ions beyond the cell are added, as a second vibration that a point charge displaces, to the relaxation energies, Huang–Rhys factors, light, barriers and cross-sections. Cross-sections follow Alkauskas, Yan and Van de Walle (Phys. Rev. B 90, 075202), on each method's anharmonic curves. All take HSE06's electron–phonon coupling with the bands within 26 meV of the edge, uncorrected for the cell's charge, and a point charge's Sommerfeld factor at HSE06's harmonic mean mass. That analysis is by our own code. There is no spin–orbit coupling, dispersion term, vibrational entropy or narrowing of the gap by vibrations.", "lab_check": {"result": "This kind missed most of the marks that were set before it was compared with measurements. Only its levels passed. The figures are HSE06's, mostly for Si, Ge and GaN, and no gate oxide or silicon nitride was checked.", "levels": "Passed in HSE06 and DD-r²SCAN, and missed in the other two. 55 of 57 were found, and missed by 0.13 eV on average (10% of the gap), and by up to 0.67. DD-r²SCAN's missed by 0.13, HISS's by 0.18 and r²SCAN's by 0.28. Differences within a host missed by 0.14 eV, which is 90% of their mean size, though those over 0.2 eV had the right sign in 93% of pairs. The only three in oxides (Ga₂O₃ and ZnO) were all about 0.4 eV too shallow (34 to 71% of their depth). HSE06's gaps of GaN and AlN are 8% too narrow, and the other hybrids' 5 to 16% too wide. Oxides' gaps may be further off.", "relaxation_energies": "Missed. 20 were too large by 0.17 eV on average (53% of the measured mean), as an offset and not a factor, and the other hybrids' were larger still. In GaN about 0.07 eV of that comes from how the measured ones are defined. Changes within a host were good to 28%, and those over 0.1 eV had the right sign in 96% of pairs. Ten phonon energies were 37% too low, largely as they leave out the ions beyond the cell.", "light": "Missed. All 16 energies were too low, by 0.45 eV on average (17%; DD-r²SCAN's missed by 12% and HISS's by 11%) and by up to 1.3 in ZnO, though changes over 0.2 eV within a host all had the right sign. Ten widths in GaN were within 11% on average, but their order was unreliable.", "cross_sections": "Missed badly. 30 of 44 got a value. The 16 that release under three times their relaxation energy were off by a median factor of 10, and by up to 10⁵. The other 14 were off by a median factor of about 6,000, and by up to 10¹⁰ or more, nearly all too low, as were all 7 at attractive centres.", "barriers": "Missed. The cross-sections' own had a value for only 11, which missed by 0.02 eV on average, or as much as their size. Of the 16 classical barriers on the curves, 8 were under 0.1 eV, and the rest were 0.12 to 2.3 eV. So a high barrier or a small cross-section here doesn't show that the real capture is slow."}, "known_error": "A random sample, of 69 levels of 25 defects, was repeated in HSE06 in a cell about twice as large, at one k-point. In gaps over 2 eV the levels moved by 0.3% of the gap on average, the relaxation energies by 1.5% of their mean and the barriers by 5% of theirs. In narrower gaps those were 1.3%, 7% and 27%, the last mostly in a few cases. Cross-sections typically moved under twofold, but at worst by over 10⁵ (in Ge). By the later, fuller set of those repeats, about one in nine distances between the minima, and one in seven Huang–Rhys factors, moved by 10% or more. Searching 26 crossings in all coordinates changed their barriers by about 20% of their mean, and lowered 5 by over 0.1 eV. In a small cell, VASP's HSE06 repeated 172 sums of the two relaxation energies to 0.3% of their mean in the wider gaps, and to 0.5% in the narrower. In one more it ended in another electronic state, and was 55% higher. A barrier that rests on an extended curve is rough. Searching 47 defects again, with three times the random moves, found a state that was over 0.1 eV lower at 5 of their 154 stable charges (3%), all in oxides.", "definitions": "Q is the mass-weighted distance along the straight line from the higher charge's minimum (x = 0) to the lower's (x = 1). A charge's relaxation energy is its energy at the other's structure above its own minimum. Its phonon energy is from the cell's curvature along Q about that minimum, and its Huang–Rhys factor counts the phonons in its relaxation. A barrier on the curves is the least classical energy at which the two states meet, with the carrier at its band's edge. Tunnelling or a crossing off the line can make a real activation energy far lower, and a repulsive centre's field adds to it. Marcus's is (released − λ)²/4λ, for the mean relaxation energy λ, where the two are within twofold. A capture is inverted if it releases more than the final charge's relaxation energy. Light's energies are vertical ones, between the level and that band's edge. They're given where they lie in the gap and both charges keep the carrier on the defect, and don't show that it glows. A width is at half height, for a Gaussian. It takes one vibration along the line for all those in the cell, and so is narrower than they would give wherever soft and stiff ones both take part. A cross-section is for direct capture by many phonons alone, into one final structure, and is the coefficient over √(3kT/m), with the density-of-states mass. It leaves out capture through excited or hydrogen-like states, other vibrations, Auger capture and light, so a real one can be far larger. The carrier is taken to be in its band, though many oxides trap holes by themselves. A host's atom between the sites, with an empty site beside it, has sometimes just swung aside by about 1 Å, with its bonds whole. A small v is a vacancy.", "notes_with_values_in_HSE06_unless_they_name_another_method": ["Some of these results are doubtful; see the notes after them."], "band_gap_eV": {"HSE06": 3.14, "DD-r²SCAN": 3.5, "HISS": 3.68, "r²SCAN": 2.61}, "level_above_valence_band_eV": {"HSE06": 3.12, "DD-r²SCAN": 3.28, "HISS": 3.51, "r²SCAN": 2.71}, "distance_between_the_minima_u½Å": {"HSE06": 2.04, "DD-r²SCAN": 2.03, "HISS": 2.0, "r²SCAN": 1.96}, "longest_move_of_an_atom_Å": {"HSE06": 0.14, "DD-r²SCAN": 0.14, "HISS": 0.14, "r²SCAN": 0.13}, "part_of_each_relaxation_energy_from_ions_beyond_the_cell_eV": 0.09, "states": [{"charge": 0, "net_spin_μB": 1, "structure_in_HSE06": "One Ta lies on a 4-fold site of Si, with 5 C at 2.02 to 2.92 Å.", "relaxation_energy_eV": {"HSE06": 0.36, "DD-r²SCAN": 0.38, "HISS": 0.4, "r²SCAN": 0.33}, "phonon_energy_meV": {"HSE06": 24, "DD-r²SCAN": 25, "HISS": 26, "r²SCAN": 23}, "Huang_Rhys_factor": {"HSE06": 12.0, "DD-r²SCAN": 13.0, "HISS": 13.0, "r²SCAN": 11.0}}, {"charge": -1, "net_spin_μB": 2, "structure_in_HSE06": "One Ta lies 0.30 Å from a 4-fold site of Si, with 5 C at 2.07 to 2.76 Å.", "relaxation_energy_eV": {"HSE06": 0.33, "DD-r²SCAN": 0.34, "HISS": 0.36, "r²SCAN": 0.25}, "phonon_energy_meV": {"HSE06": 22, "DD-r²SCAN": 23, "HISS": 24, "r²SCAN": 21}, "Huang_Rhys_factor": {"HSE06": 11.0, "DD-r²SCAN": 12.0, "HISS": 12.0, "r²SCAN": 8.6}}], "electron_capture": {"reaction": "Ta_Si(0) + e⁻ → Ta_Si(-1)", "centre": "neutral", "energy_released_eV": {"HSE06": 0.02, "DD-r²SCAN": 0.22, "HISS": 0.17, "r²SCAN": -0.11}, "barrier_on_the_curves_eV": {"HSE06": 0.08, "DD-r²SCAN": 0.01, "HISS": 0.03}, "Marcus's_barrier_eV": {"HSE06": 0.08, "DD-r²SCAN": 0.01, "HISS": 0.03, "r²SCAN": 0.14}, "absorbed_light_that_frees_the_carrier_eV": {"HSE06": 0.38, "DD-r²SCAN": 0.6, "HISS": 0.57, "r²SCAN": 0.22}, "no_cross_section": "No usable electron–phonon coupling was obtained."}, "hole_capture": {"reaction": "Ta_Si(-1) + h⁺ → Ta_Si(0)", "centre": "attractive", "energy_released_eV": {"HSE06": 3.12, "DD-r²SCAN": 3.28, "HISS": 3.51, "r²SCAN": 2.71}, "barrier_rests_on_an_extended_curve_in": "HSE06, DD-r²SCAN, HISS and r²SCAN", "barrier_on_the_curves_eV": {"HSE06": "over 2.5", "DD-r²SCAN": "over 2.5", "HISS": "over 2.5", "r²SCAN": "over 2.5"}, "Marcus's_barrier_eV": {"HSE06": "over 2.5", "DD-r²SCAN": "over 2.5", "HISS": "over 2.5", "r²SCAN": "over 2.5"}, "emitted_light_eV": {"HSE06": 2.76, "DD-r²SCAN": 2.9, "HISS": 3.11, "r²SCAN": 2.38}, "its_width_at_0_K_eV": {"HSE06": 0.31, "DD-r²SCAN": 0.31, "HISS": 0.32, "r²SCAN": 0.3}, "doubts_on_the_cross_section": "In HSE06 the capture releases over three times its relaxation energy, where one vibration gives far too little, and other routes usually take over. An attractive centre often captures much faster through its hydrogen-like states.", "direct_multiphonon_cross_section_at_300_K_cm²": {"HSE06": "under 1e-24", "DD-r²SCAN": "under 1e-24", "HISS": "under 1e-24", "r²SCAN": "under 1e-24"}, "in_HSE06": {"coupling_eV_per_u½Å": 0.0033, "coupling_taken_at": "Ta_Si(0)", "Sommerfeld_factor_at_300_K": 13.0}}, "agreement_between_methods": {"the_level_lies": {"in the gap's upper half": "HSE06, DD-r²SCAN and HISS", "outside the gap": "r²SCAN"}, "the_lower_barrier_on_the_curves_is": {"the electron's": "HSE06, DD-r²SCAN, HISS and r²SCAN"}, "the_electron's_capture_is": {"not inverted": "HSE06, DD-r²SCAN, HISS and r²SCAN"}, "the_hole's_capture_is": {"inverted": "HSE06, DD-r²SCAN, HISS and r²SCAN"}, "range_of_λ_among_the_hybrids_as_percent_of_its_mean": 10}, "atoms_in_HSE06": {"orbital_that_takes_the_carrier": "By Löwdin's projections at x = 0.5 and one k-point, which can make like atoms differ, it has 62% on Ta1 (mostly d), and 5% on the half of the atoms that is furthest from the defect.", "bonds_and_near_distances_that_change_most_Å_from_0_to_-1": ["C5–Ta1 2.923 → 2.765", "C4–Ta1 2.116 → 2.215", "C1–Ta1 2.019 → 2.076", "Si1–C1 1.873 → 1.840", "Si2–C2 1.861 → 1.831", "C3–Si3 1.861 → 1.832"], "columns": "atom | place at x = 0, in Å from the defect's middle | move to x = 1, in Å | moments at x = 0 and 1, in μB | Bader charges likewise", "nearest_atoms": ["Ta1 | 0.00 0.00 0.00 | 0.04 0.03 -0.13 | 0.58 1.03 | 1.99 1.77", "C1 | -1.69 -0.97 -0.51 | -0.03 -0.02 -0.01 | 0.01 0.05 | -2.64 -2.73", "C2 | 1.76 -0.93 -0.52 | 0.05 -0.05 0.00 | 0.03 0.05 | -2.65 -2.73", "C3 | 0.07 1.99 -0.52 | -0.02 0.07 0.00 | 0.03 0.05 | -2.65 -2.73", "C4 | 0.03 0.02 2.12 | 0.01 0.01 -0.03 | 0.03 0.04 | -2.65 -2.71", "C5 | 0.05 0.03 -2.92 | -0.01 0.00 0.03 | 0.01 0.03 | -2.83 -2.85", "Si1 | -1.54 -0.88 -2.38 | -0.02 -0.01 0.03 | 0.02 0.06 | 2.85 2.85", "Si2 | 1.61 -2.65 0.17 | 0.01 -0.01 0.01 | 0.01 0.03 | 2.87 2.87", "Si3 | -1.50 2.73 0.17 | -0.01 0.01 0.01 | 0.01 0.03 | 2.87 2.87"]}, "curves_in_HSE06": {"columns": "x | Q in u½Å | the cell's energy in eV above its own minimum, of Ta_Si(0) | of Ta_Si(-1). Brackets mark a point that the curve leaves out, as one charge's electrons are changing their state there or before it, and a dash one that wasn't obtained.", "points": ["-3.23 | -6.59 | (2.628) | –", "-2.70 | -5.51 | (1.759) | –", "-1.42 | -2.90 | (0.590) | –", "-0.71 | -1.44 | 0.146 | (0.499)", "0.00 | 0.00 | 0.000 | 0.236", "0.25 | 0.51 | 0.018 | 0.135", "0.50 | 1.02 | 0.070 | 0.060", "0.75 | 1.53 | 0.156 | 0.015", "1.00 | 2.04 | 0.275 | 0.000", "1.76 | 3.59 | 0.830 | 0.147", "2.52 | 5.16 | (1.422) | 0.615", "3.27 | 6.67 | – | 1.419", "4.01 | 8.20 | – | 2.622"]}, "repeats": {"HSE06_in_96_sites_at_one_k_point": {"note": "A relaxation energy is a rough one, from an extended curve.", "level_above_valence_band_eV": 3.11, "distance_u½Å": 2.13, "relaxation_energies_eV": [0.37, 0.31], "barriers_eV": {"electron": 0.07, "hole": "over 2.5"}}}, "host_crystal": {"primitive_cell_Å": ["3.0779 0.0000 0.0000", "-1.5390 2.6655 0.0000", "0.0000 0.0000 10.0772"], "supercell_matrix": [[0, 4, 0], [2, -1, -1], [-5, -2, 0]], "nearest_image_Å": 12.3, "means_over_directions_in_r²SCAN": {"optical_permittivity": 6.64, "static_permittivity": 10.0, "mean_longitudinal_optical_phonon_meV": 121}, "masses_of_one_band_and_valley_in_HSE06": {"electron": {"density_of_states": 0.35, "harmonic_mean": 0.34}, "hole": {"density_of_states": 1.6, "harmonic_mean": 0.68}}}, "notes_on_the_results": {"notes_with_values_in_HSE06_unless_they_name_another_method": ["In r²SCAN the level lies outside the gap, so one of the two charges would give up its carrier to a band.", "In r²SCAN the curves leave out one or more points at or between the minima, from where the energy or slope breaks from their trend, so barriers beyond that are less sure."]}, "run_times": ["HSE06 relaxation and search for lower electronic states in our DFT code, 3 runs (160 atoms): 31 to 74 s each on one H200.", "HSE06 in our DFT code: both charges' relaxations, the points of both curves, and the searches for lower electronic states, 2 runs (96 to 160 atoms): 112 to 239 s each on one H200.", "HSE06 relaxation of the perfect supercell, and band edges in the primitive cell, in our DFT code, 2 runs (96 to 160 atoms): 11 to 12 s each on one H200.", "HSE06 electron–phonon couplings with the band edges in our DFT code (160 atoms): 74 s on one H200.", "DD-r²SCAN in our DFT code: both charges' relaxations, the points of both curves, and the searches for lower electronic states (160 atoms): 323 s on one H200.", "DD-r²SCAN relaxation of the perfect supercell, and band edges in the primitive cell, in our DFT code (160 atoms): 15 s on one H100.", "HISS in our DFT code: both charges' relaxations, the points of both curves, and the searches for lower electronic states (160 atoms): 381 s on one H200.", "HISS relaxation of the perfect supercell, and band edges in the primitive cell, in our DFT code (160 atoms): 33 s on one H200.", "r²SCAN in our DFT code: both charges' relaxations, the points of both curves, and the searches for lower electronic states (160 atoms): 849 s on 32 vCPUs (AMD EPYC).", "r²SCAN relaxation of the perfect supercell, and band edges in the primitive cell, in our DFT code (160 atoms): 17 s on 32 vCPUs (AMD EPYC)."]}